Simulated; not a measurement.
{"formula": "Ba2GeBr6", "space_group": "P2_1/c", "property": "electric field gradients and quadrupole couplings", "method": {"name": "r²SCAN+rVV10", "program": "dft", "known_error": "In our tests on 74 crystals, 83 quadrupole couplings of various elements lay typically 10% from the measured ones, and within 25% four times in five, though small ones can be far off."}, "notes": ["The gradients are for atoms at rest. Vzz is the tensor's principal value of largest size. A coupling is the size of eQVzz/h, for the isotope's tabulated quadrupole moment Q (Stone, IAEA, INDC(NDS)-0833, 2021). A site's number counts its element's sites in the structure's order.", "The remaining notes are on the crystal's structure and ground state.", "The gap of a halide in r²SCAN+rVV10 is typically 25 to 35% too narrow, by our tests."], "caution": "Some of these results are doubtful; see the notes after them.", "structure": {"cell": {"a": 6.889, "b": 8.454, "c": 12.114, "beta": 123.19}, "sites": [["Ba", "4e", 0.2892, 0.1102, 0.7429], ["Ge", "2a", 0, 0, 0], ["Br", "4e", 0.1648, 0.0246, 0.2652], ["Br", "4e", 0.2067, 0.6981, 0.0526], ["Br", "4e", 0.3919, 0.1689, 0.0524]], "relaxed_in": "r²SCAN+rVV10", "starting_structure": "a calculated one from the Alexandria database"}, "values": {"sites": {"Ba": {"Vzz_1e21_V_per_m2": -3.72, "asymmetry": 0.83, "isotope": "137Ba", "quadrupole_coupling_size_MHz": 21.2, "highest_NQR_line_MHz": 11.8}, "Ge": {"Vzz_1e21_V_per_m2": 2.34, "asymmetry": 0.99, "isotope": "73Ge", "quadrupole_coupling_size_MHz": 11.1, "highest_NQR_line_MHz": 1.69}, "Br1": {"Vzz_1e21_V_per_m2": 10.1, "asymmetry": 0.57, "Vzz_axis": "towards a neighbouring Ge", "isotope": "79Br", "quadrupole_coupling_size_MHz": 75.4, "highest_NQR_line_MHz": 39.7}, "Br2": {"Vzz_1e21_V_per_m2": 14.3, "asymmetry": 0.94, "Vzz_axis": "towards a neighbouring Ge", "isotope": "79Br", "quadrupole_coupling_size_MHz": 107, "highest_NQR_line_MHz": 60.6}, "Br3": {"Vzz_1e21_V_per_m2": 9.49, "asymmetry": 0.51, "Vzz_axis": "towards a neighbouring Ge", "isotope": "79Br", "quadrupole_coupling_size_MHz": 70.8, "highest_NQR_line_MHz": 36.9}}}, "ground_state": {"method": "r²SCAN+rVV10", "program": "dft", "energy_above_hull_meV_per_atom": 12, "magnetic_order": "none"}, "notes_on_the_results": {"notes": ["By Löwdin's projections, Br1's p orbital along the axis of Vzz holds 1.71 electrons, and the two across it 1.84 each on average; Br2's p orbital along the axis of Vzz holds 1.70 electrons, and the two across it 1.85 each on average; Br3's p orbital along the axis of Vzz holds 1.72 electrons, and the two across it 1.82 each on average. These counts move charge from anions to cations, so they compare only between sites with like neighbours, and to about 0.03 electron. In our tests an imbalance of under 0.2 electron followed the gradient poorly.", "Where the asymmetry is near 1, Vzz's sign and axis say little."]}, "run_times": {"this_property": ["r²SCAN+rVV10 single point with electric field gradients (18 atoms, 72 k-points): 16 s on 16 vCPUs (Intel Xeon).", "r²SCAN+rVV10 single point (18 atoms, 72 k-points): 16 s on 16 vCPUs (Intel Xeon).", "Together these used 8.5 vCPU-minutes."]}}